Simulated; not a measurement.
{"formula": "ZrAuIn", "space_group": "F-43m", "property": "point defect", "of": {"defect": "Ge on In's site"}, "method": {"name": "HSE06 supercell at one k-point, with the atoms held where r²SCAN left them after a search in PBEsol, and corrected for its size", "program": "VASP 6.6.1, with our DFT code for the band gap and the permittivities, and pydefect 0.10.1 for the correction"}, "notes": ["Charges from +1 to −1 were calculated, in a supercell of 48 atoms whose images lie 11.2 Å apart. There, at one mean-value k-point, away from Γ, VASP relaxed ten defect structures with PBEsol, and then, with r²SCAN, the best at each charge that the defect held. A relaxation stops, often at its first step in the second functional, once it is predicted to gain under 4 meV more in the first or 8 meV in the second, and that gain is counted. One that runs out of steps may have up to 50 meV left. The size correction (after Kumagai and Oba) uses a static permittivity of 24.", "Only the nearest neighbours are listed, so longer bonds may be left out.", "A shallow level's depth isn't the hybrid's own, since the model takes its mass and permittivity from the study in r²SCAN.", "The remaining notes are on the crystal's structure and ground state.", "In an intermetallic compound, boride, carbide or silicide of a transition metal, the gap in r²SCAN can be too wide as well as too narrow.", "With spin–orbit coupling a gap in r²SCAN is usually too narrow, so it needn't be nearer the real one than the gap without."], "caution": "Some of these results are doubtful; see the notes after them.", "structure": {"cell": {"a": 6.467}, "sites": [["Zr", "4a", 0, 0, 0], ["Au", "4c", 0.25, 0.25, 0.25], ["In", "4b", 0.5, 0.5, 0.5]], "relaxed_in": "r²SCAN", "starting_structure": "a calculated one from the Materials Project"}, "values": {"host_band_gap_eV": 0.68, "stable_charges": [1, 0], "transition_levels": [{"charges": "+1/0", "above_valence_band_eV": 0.68, "below_conduction_band_eV": 0.0, "kind": "shallow donor"}]}, "ground_state": {"method": "r²SCAN", "program": "our DFT code", "energy_above_hull_meV_per_atom": 0, "magnetic_order": "none"}, "notes_on_the_results": {"notes": ["VASP then ran HSE06 on two of the defect's structures and on the perfect cell, with the atoms held. Those are the states that were stable in r²SCAN or might become so, and the hybrid hasn't tested any other charge. The valence-band top is the perfect cell's highest level, moved by r²SCAN's step from its k-point to the true top, and the gap of 0.7 eV is HSE06's by our DFT code. These values leave out spin–orbit coupling, which narrows the ground state's gap by 0.12 eV.", "As the Fermi level rises through the gap, the defect's charge goes from +1 to 0. (+1/0) is shallow: no deeper state of its electron was found, and a hydrogen-like model with a calculated band mass of 0.4 free-electron masses binds it by under 0.01 eV. No negative state was found to be stable in the gap.", "Counting from the valence-band top, the study from r²SCAN's energies, in the same gap, has (+1/0) shallow, under 0.01 eV from the conduction-band bottom by a hydrogen-like model.", "At a charge of +1, it has 4 Au at 2.74 Å and 6 Zr at 3.23 Å, where In had 4 Au at 2.80 Å and 6 Zr at 3.23 Å.", "In HSE06 some of the charge is in a band at a charge of 0, so that state is left out.", "At a charge of −1 the extra electrons spread widely from each of the search's usual starting structures that settled in PBEsol, whose conduction band lies too low. So four distorted starting structures were relaxed again at a k-point where that band lies 0.55 eV higher. None gave a settled structure with those electrons localised in the gap. A DX centre isn't ruled out.", "These further numbers aren't settled. A state at a charge of 0 isn't counted, since some of the charge is in a band. If it is counted, then by HSE06's own states, at +1 and 0, (+1/0) lies 0.06 eV below the conduction-band bottom. The energy of so spread an electron depends on the cell. At its one k-point, the perfect crystal's lowest empty level lies 0.16 eV above the conduction-band bottom, and the electron gains up to 0.12 eV by exchange with itself."], "on_the_method": {"known_error": "Twenty donors' levels were 0.13 eV from measured ones on average, but the eight deeper than 0.1 eV were 0.3 off and the worst 1.2."}}, "run_times": {"this_property": ["Our DFT code, r²SCAN single point (3 atoms, 5×5×5 k-mesh): 4 s on 4 vCPUs (AMD EPYC).", "Our DFT code, HSE06 single point with band energies (3 atoms, 6×6×6 k-mesh, bands at 1 k-point): 14 s on 16 vCPUs (AMD EPYC).", "Our DFT code, r²SCAN single point with band energies (3 atoms, 7×7×7 k-mesh, bands at 4 k-points): 5 s on 4 vCPUs (AMD EPYC).", "Our DFT code, r²SCAN DFPT Γ-point phonons, permittivity and Born charges with their ground state (3 atoms, 8×8×8 k-mesh, further k-points of its own for the field's response): 15 s on 4 vCPUs (Intel Xeon 6975P-C).", "pydefect, finite-size charge corrections, 10 runs: 2 s each on 4 vCPUs, summing to 20 s.", "Its runs, timed or not, include those on the perfect crystal, and the semilocal search for the defect's structures."]}}